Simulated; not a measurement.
{"formula": "CaBO2(OH)", "space_group": "P2_1/c", "property": "band gap", "method": {"name": "HSE06, without phonons or spin–orbit coupling, but for the values that name the coupling", "program": "dft"}, "notes": ["Coordinates of k are in the reciprocal axes of the conventional cell."], "caution": "The crystal's structure or ground state is in some doubt; see the notes after the results.", "values": {"band_gap_eV": 6.85, "gap_type": "direct", "valence_top_at": "Γ", "conduction_bottom_at": "Γ", "least_direct_gap_eV": 6.85, "band_gap_with_spin_orbit_eV": 6.85}, "structure": {"cell": {"a": 3.549, "b": 9.538, "c": 8.035, "beta": 110.96}, "sites": [["Ca", "4e", 0.0787, 0.0073, 0.2881], ["H", "4e", 0.2032, 0.7379, 0.6481], ["B", "4e", 0.2886, 0.2369, 0.0748], ["O", "4e", -0.0085, 0.1679, 0.9318], ["O", "4e", 0.3104, 0.1204, 0.5738], ["O", "4e", 0.4793, 0.6534, 0.2903]], "relaxed_in": "r²SCAN", "starting_structure": "a calculated one from the Materials Project"}, "ground_state": {"method": "r²SCAN", "program": "dft", "energy_above_hull_meV_per_atom": 0, "band_gap_eV": 5.69, "magnetic_order": "none"}, "notes_on_the_results": {"notes": ["The valence bands are as high at a point near k = (0.14, 0, −0.26), to within 0.01 eV.", "Spin–orbit coupling doesn't change the gap in r²SCAN on this structure, and so is taken not to change HSE06's.", "The remaining notes are on the crystal's structure and ground state.", "Learned potentials relaxed some other structures of this formula and put them higher, and DFT didn't calculate them, so one may still be lower."], "on_the_method": {"known_error": "In our tests on 19 crystals other than halides to which it gave over 6 eV, HSE06 missed the measured gap, mostly an edge of absorption, by 0.65 eV on average, and was usually too narrow."}}, "run_times": {"this_property": ["HSE06 single point with band energies (24 atoms, 24 k-points, bands at 6 k-points): 26 s on 16 vCPUs (AMD EPYC).", "r²SCAN+SOC single point with band energies (24 atoms, 40 k-points, with a search for the band edges over many further k-points): 17 s on 16 vCPUs (AMD EPYC).", "Together these used 11 vCPU-minutes.", "Of these, the runs added for a study of the band edges with spin–orbit coupling (methods run: r²SCAN+SOC) used 4.5 vCPU-minutes.", "A calculation may also rest on runs that weren't added for it."]}}